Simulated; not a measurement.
{"material": "GaAs/ZnS₀.₁₂₅Se₀.₈₇₅ on GaAs(110)", "family": "junctions between semiconductors of different families", "design": {"substrate": "GaAs", "face": "110", "first": "GaAs", "second": "ZnS0.125Se0.875"}, "junction": "GaAs/ZnS₀.₁₂₅Se₀.₈₇₅ on GaAs(110)", "substrate": "GaAs", "face": "110", "method": "VASP. Each layer is strained to the substrate's lattice and relaxed in r²SCAN+rVV10. Its band edges are HSE06's, plus the shift that spin–orbit coupling gives the valence edge in r²SCAN. A superlattice of the two, relaxed in r²SCAN, lines them up. An alloy's conduction edge is the centre of its lowest unfolded valley. Its valence edge comes from the centre of its cell's three top levels, split again by the standard three-band formula, with its parents' calculated splitting under this strain and the cell's own strength of spin–orbit coupling.", "check_against_measurements": {"summary": "Against 14 measured junctions between families, the barrier for holes missed by 0.38 eV on average and by up to 0.75. Ten have germanium or its tin alloy as one side, six of them from one laboratory, and all ten steps came out too large in size. Only two join a III–V to a II–VI, and both came out about 0.2 eV too small. The other two, with silicon and copper chloride, came out 0.6 eV too small, and silicon-rich layers were left out of these rules after that was seen. Ten were measured on (001), where the offset depends on the interface's make-up, and all were calculated on (110). Barriers for electrons missed by 0.34 on average, their changes were no better than predicting none, and the gaps weren't scored.", "properties": {"barrier for holes": {"bar": "missed, with values 0.38 eV off on average against a bar of 0.34, though its error in a change is 0.17 where predicting no change has 0.49", "least_change_taken_as_resolved": "0.65 eV"}}, "failed": {"barrier for electrons": "an error in a change of 0.34 eV, against a bar of 0.17 and 0.33 for predicting no change"}}, "limits": "The atoms are at rest and the interfaces abrupt. Each layer is taken as coherent and uniform, whether or not it could be grown so. This method's gaps are mostly too small, by up to about 0.3 eV in cubic III–V compounds, 0.5 in cubic II–VI ones and 0.9 in ZnO, so it can close a narrow gap that is really open. Real interfaces between families mix and dope each other, which is left out. Against the centre of the top levels in cells of 256 atoms, in r²SCAN without spin–orbit coupling, an alloy's valence edge was mostly within 0.04 eV, but up to 0.12 too low in alloys of very unlike anions, whose highest, partly localised level lay up to 0.18 above it. The small cell also mixes the valleys, so the conduction edge can lie 0.3 eV above the cell's lowest level, and is then uncertain by about 0.1.", "definition": "A barrier is the step in energy that a carrier meets in passing from the first layer into the second, as the mean of the superlattice's two interfaces. For electrons it is the second layer's conduction edge less the first's, and for holes the first layer's valence edge less the second's.", "barriers_eV": {"HSE06": {"electrons": 0.032, "holes": 0.988}, "HSE06 with spin–orbit coupling": {"electrons": 0.032, "holes": 1.0}}, "alignment_as_calculated": "of type I, with both carriers in the first layer, though its smaller barrier is near enough to zero for the method's error to change the type", "first_layer": {"material": "GaAs", "cell": "four atoms", "unstrained_a_by_Vegards_law_A": 5.651, "mean_strain_in_plane_percent": 0.0, "strain_along_growth_axis_percent": -0.0, "mean_tensile_stress_in_plane_GPa": -0.0, "mean_bond_lengths_A": {"Ga–As": 2.447}, "band_gap_eV": {"HSE06": 1.412, "HSE06 with spin–orbit coupling": 1.304}, "HSE06_valleys_above_conduction_edge_eV": {"Γ": [-0.0], "L": [0.35, 0.35, 0.35, 0.35], "Δ": [0.62, 0.62, 0.62], "X": [0.65, 0.65, 0.65]}, "r2SCAN_splitting_of_top_two_valence_bands_eV": 0.0, "structure_before_relaxing": {"cell_A": [[3.996, 0.0, 0.0], [0.0, 5.651, 0.0], [0.0, 0.0, 3.996]], "symbols": ["Ga", "As", "Ga", "As"], "positions_A": [[0.0, 0.0, 0.999], [0.0, 1.413, 2.997], [1.998, 2.826, 2.997], [1.998, 4.238, 0.999]]}, "structure_after_relaxing": {"cell_A": [[3.996, 0.0, 0.0], [0.0, 5.651, 0.0], [0.0, 0.0, 3.996]], "symbols": ["Ga", "As", "Ga", "As"], "positions_A": [[0.0, 0.0, 0.999], [0.0, 1.413, 2.997], [1.998, 2.826, 2.997], [1.998, 4.238, 0.999]]}}, "second_layer": {"material": "ZnS0.125Se0.875", "cell": "one special quasirandom structure of 32 atoms", "unstrained_a_by_Vegards_law_A": 5.613, "mean_strain_in_plane_percent": 0.68, "strain_along_growth_axis_percent": -0.49, "mean_tensile_stress_in_plane_GPa": 0.9, "mean_bond_lengths_A": {"Zn–S": 2.36, "Zn–Se": 2.449}, "band_gap_eV": {"HSE06": 2.432, "HSE06 with spin–orbit coupling": 2.336}, "HSE06_valleys_above_conduction_edge_eV": {"Γ": [0.0], "L": [1.19, 1.2, 1.29, 1.29], "X": [1.39, 1.38, 1.39], "Δ": [1.52, 1.51, 1.51]}, "splitting_of_top_two_valence_bands_from_its_parents_under_this_strain_eV": 0.048, "small_cells_own_highest_level_above_the_valence_edge_eV": 0.002, "structure_before_relaxing": {"cell_A": [[7.992, 0.0, 0.0], [0.0, 11.302, 0.0], [0.0, 0.0, 7.906]], "symbols": ["Zn", "S", "Zn", "Se", "Zn", "Se", "Zn", "S", "Zn", "Se", "Zn", "Se", "Zn", "Se", "Zn", "Se", "Zn", "Se", "Zn", "Se", "Zn", "Se", "Zn", "Se", "Zn", "Se", "Zn", "Se", "Zn", "Se", "Zn", "Se"], "positions_A": [[0.0, 0.0, 0.988], [0.0, 1.413, 2.965], [1.998, 2.826, 2.965], [1.998, 4.238, 0.988], [0.0, 0.0, 4.941], [0.0, 1.413, 6.918], [1.998, 2.826, 6.918], [1.998, 4.238, 4.941], [0.0, 5.651, 0.988], [0.0, 7.064, 2.965], [1.998, 8.476, 2.965], [1.998, 9.889, 0.988], [0.0, 5.651, 4.941], [0.0, 7.064, 6.918], [1.998, 8.476, 6.918], [1.998, 9.889, 4.941], [3.996, 0.0, 0.988], [3.996, 1.413, 2.965], [5.994, 2.826, 2.965], [5.994, 4.238, 0.988], [3.996, 0.0, 4.941], [3.996, 1.413, 6.918], [5.994, 2.826, 6.918], [5.994, 4.238, 4.941], [3.996, 5.651, 0.988], [3.996, 7.064, 2.965], [5.994, 8.476, 2.965], [5.994, 9.889, 0.988], [3.996, 5.651, 4.941], [3.996, 7.064, 6.918], [5.994, 8.476, 6.918], [5.994, 9.889, 4.941]]}, "structure_after_relaxing": {"cell_A": [[7.992, 0.0, 0.0], [0.0, 11.302, 0.0], [0.0, 0.0, 7.899]], "symbols": ["Zn", "S", "Zn", "Se", "Zn", "Se", "Zn", "S", "Zn", "Se", "Zn", "Se", "Zn", "Se", "Zn", "Se", "Zn", "Se", "Zn", "Se", "Zn", "Se", "Zn", "Se", "Zn", "Se", "Zn", "Se", "Zn", "Se", "Zn", "Se"], "positions_A": [[0.01, 0.064, 1.053], [0.014, 1.436, 2.972], [1.937, 2.821, 3.023], [1.991, 4.221, 0.999], [0.003, 0.054, 4.876], [0.014, 1.43, 6.906], [1.993, 2.875, 6.849], [1.988, 4.223, 4.923], [0.005, 5.642, 0.988], [0.008, 7.052, 2.975], [1.998, 8.471, 2.963], [1.983, 9.909, 0.995], [0.063, 5.586, 4.935], [0.006, 7.048, 6.898], [1.986, 8.479, 6.911], [1.986, 9.913, 4.93], [3.983, 0.007, 0.991], [3.985, 1.442, 2.97], [6.059, 2.765, 2.966], [6.003, 4.226, 1.001], [3.996, -0.001, 4.934], [3.983, 1.437, 6.905], [5.999, 2.82, 6.909], [6.001, 4.232, 4.924], [3.993, 5.633, 0.994], [3.988, 7.052, 2.975], [5.994, 8.462, 2.97], [6.005, 9.915, 0.996], [3.93, 5.576, 4.929], [3.987, 7.052, 6.898], [6.004, 8.472, 6.906], [6.008, 9.915, 4.93]]}}, "superlattice_before_relaxing": {"cell_A": [[7.992, 0.0, 0.0], [0.0, 11.302, 0.0], [0.0, 0.0, 31.782]], "symbols": ["Ga", "As", "Ga", "As", "Ga", "As", "Ga", "As", "Ga", "As", "Ga", "As", "Ga", "As", "Ga", "As", "Ga", "As", "Ga", "As", "Ga", "As", "Ga", "As", "Ga", "As", "Ga", "As", "Ga", "As", "Ga", "As", "Ga", "As", "Ga", "As", "Ga", "As", "Ga", "As", "Ga", "As", "Ga", "As", "Ga", "As", "Ga", "As", "Ga", "As", "Ga", "As", "Ga", "As", "Ga", "As", "Ga", "As", "Ga", "As", "Ga", "As", "Ga", "As", "Zn", "S", "Zn", "Se", "Zn", "Se", "Zn", "S", "Zn", "Se", "Zn", "Se", "Zn", "Se", "Zn", "Se", "Zn", "Se", "Zn", "Se", "Zn", "Se", "Zn", "Se", "Zn", "Se", "Zn", "Se", "Zn", "Se", "Zn", "Se", "Zn", "S", "Zn", "Se", "Zn", "Se", "Zn", "S", "Zn", "Se", "Zn", "Se", "Zn", "Se", "Zn", "Se", "Zn", "Se", "Zn", "Se", "Zn", "Se", "Zn", "Se", "Zn", "Se", "Zn", "Se", "Zn", "Se", "Zn", "Se"], "positions_A": [[0.0, 0.0, 0.999], [0.0, 1.413, 2.997], [1.998, 2.826, 2.997], [1.998, 4.238, 0.999], [0.0, 0.0, 4.995], [0.0, 1.413, 6.993], [1.998, 2.826, 6.993], [1.998, 4.238, 4.995], [0.0, 0.0, 8.991], [0.0, 1.413, 10.989], [1.998, 2.826, 10.989], [1.998, 4.238, 8.991], [0.0, 0.0, 12.987], [0.0, 1.413, 14.984], [1.998, 2.826, 14.984], [1.998, 4.238, 12.987], [0.0, 5.651, 0.999], [0.0, 7.064, 2.997], [1.998, 8.476, 2.997], [1.998, 9.889, 0.999], [0.0, 5.651, 4.995], [0.0, 7.064, 6.993], [1.998, 8.476, 6.993], [1.998, 9.889, 4.995], [0.0, 5.651, 8.991], [0.0, 7.064, 10.989], [1.998, 8.476, 10.989], [1.998, 9.889, 8.991], [0.0, 5.651, 12.987], [0.0, 7.064, 14.984], [1.998, 8.476, 14.984], [1.998, 9.889, 12.987], [3.996, 0.0, 0.999], [3.996, 1.413, 2.997], [5.994, 2.826, 2.997], [5.994, 4.238, 0.999], [3.996, 0.0, 4.995], [3.996, 1.413, 6.993], [5.994, 2.826, 6.993], [5.994, 4.238, 4.995], [3.996, 0.0, 8.991], [3.996, 1.413, 10.989], [5.994, 2.826, 10.989], [5.994, 4.238, 8.991], [3.996, 0.0, 12.987], [3.996, 1.413, 14.984], [5.994, 2.826, 14.984], [5.994, 4.238, 12.987], [3.996, 5.651, 0.999], [3.996, 7.064, 2.997], [5.994, 8.476, 2.997], [5.994, 9.889, 0.999], [3.996, 5.651, 4.995], [3.996, 7.064, 6.993], [5.994, 8.476, 6.993], [5.994, 9.889, 4.995], [3.996, 5.651, 8.991], [3.996, 7.064, 10.989], [5.994, 8.476, 10.989], [5.994, 9.889, 8.991], [3.996, 5.651, 12.987], [3.996, 7.064, 14.984], [5.994, 8.476, 14.984], [5.994, 9.889, 12.987], [0.01, 0.064, 17.036], [0.014, 1.436, 18.956], [1.937, 2.821, 19.006], [1.991, 4.221, 16.982], [0.003, 0.054, 20.859], [0.014, 1.43, 22.889], [1.993, 2.875, 22.833], [1.988, 4.223, 20.907], [0.005, 5.642, 16.972], [0.008, 7.052, 18.959], [1.998, 8.471, 18.946], [1.983, 9.909, 16.978], [0.063, 5.586, 20.918], [0.006, 7.048, 22.881], [1.986, 8.479, 22.894], [1.986, 9.913, 20.913], [3.983, 0.007, 16.974], [3.985, 1.442, 18.953], [6.059, 2.765, 18.95], [6.003, 4.226, 16.985], [3.996, 11.301, 20.918], [3.983, 1.437, 22.888], [5.999, 2.82, 22.893], [6.001, 4.232, 20.907], [3.993, 5.633, 16.977], [3.988, 7.052, 18.959], [5.994, 8.462, 18.953], [6.005, 9.915, 16.979], [3.93, 5.576, 20.912], [3.987, 7.052, 22.881], [6.004, 8.472, 22.889], [6.008, 9.915, 20.913], [0.01, 0.064, 24.936], [0.014, 1.436, 26.855], [1.937, 2.821, 26.905], [1.991, 4.221, 24.882], [0.003, 0.054, 28.758], [0.014, 1.43, 30.789], [1.993, 2.875, 30.732], [1.988, 4.223, 28.806], [0.005, 5.642, 24.871], [0.008, 7.052, 26.858], [1.998, 8.471, 26.846], [1.983, 9.909, 24.878], [0.063, 5.586, 28.818], [0.006, 7.048, 30.781], [1.986, 8.479, 30.794], [1.986, 9.913, 28.813], [3.983, 0.007, 24.874], [3.985, 1.442, 26.852], [6.059, 2.765, 26.849], [6.003, 4.226, 24.884], [3.996, 11.301, 28.817], [3.983, 1.437, 30.788], [5.999, 2.82, 30.792], [6.001, 4.232, 28.807], [3.993, 5.633, 24.877], [3.988, 7.052, 26.858], [5.994, 8.462, 26.853], [6.005, 9.915, 24.879], [3.93, 5.576, 28.812], [3.987, 7.052, 30.781], [6.004, 8.472, 30.789], [6.008, 9.915, 28.813]]}, "superlattice_after_relaxing": {"cell_A": [[7.992, 0.0, 0.0], [0.0, 11.302, 0.0], [0.0, 0.0, 31.782]], "symbols": ["Ga", "As", "Ga", "As", "Ga", "As", "Ga", "As", "Ga", "As", "Ga", "As", "Ga", "As", "Ga", "As", "Ga", "As", "Ga", "As", "Ga", "As", "Ga", "As", "Ga", "As", "Ga", "As", "Ga", "As", "Ga", "As", "Ga", "As", "Ga", "As", "Ga", "As", "Ga", "As", "Ga", "As", "Ga", "As", "Ga", "As", "Ga", "As", "Ga", "As", "Ga", "As", "Ga", "As", "Ga", "As", "Ga", "As", "Ga", "As", "Ga", "As", "Ga", "As", "Zn", "S", "Zn", "Se", "Zn", "Se", "Zn", "S", "Zn", "Se", "Zn", "Se", "Zn", "Se", "Zn", "Se", "Zn", "Se", "Zn", "Se", "Zn", "Se", "Zn", "Se", "Zn", "Se", "Zn", "Se", "Zn", "Se", "Zn", "Se", "Zn", "S", "Zn", "Se", "Zn", "Se", "Zn", "S", "Zn", "Se", "Zn", "Se", "Zn", "Se", "Zn", "Se", "Zn", "Se", "Zn", "Se", "Zn", "Se", "Zn", "Se", "Zn", "Se", "Zn", "Se", "Zn", "Se", "Zn", "Se"], "positions_A": [[0.0, 0.002, 1.057], [-0.003, 1.496, 2.99], [1.997, 2.908, 2.989], [1.998, 4.277, 0.973], [-0.0, 0.081, 4.991], [-0.0, 1.493, 6.99], [1.997, 2.906, 6.992], [1.997, 4.315, 4.993], [-0.0, 0.079, 8.988], [0.0, 1.488, 10.989], [1.998, 2.903, 10.993], [1.997, 4.315, 8.992], [0.001, 0.08, 12.994], [-0.001, 1.442, 15.014], [1.997, 2.819, 14.915], [1.999, 4.323, 12.991], [-0.0, 5.652, 1.084], [-0.002, 7.154, 3.002], [1.997, 8.566, 3.006], [1.998, 9.923, 0.988], [-0.001, 5.73, 4.994], [-0.0, 7.143, 6.989], [1.997, 8.555, 6.998], [1.997, 9.969, 5.005], [-0.0, 5.728, 8.982], [0.0, 7.139, 10.977], [1.998, 8.551, 10.987], [1.997, 9.968, 8.993], [0.0, 5.737, 12.979], [-0.001, 7.102, 14.992], [1.997, 8.481, 14.911], [2.0, 9.971, 12.981], [3.992, 0.007, 1.071], [3.996, 1.497, 3.0], [5.992, 2.913, 3.005], [5.99, 4.277, 0.994], [3.995, 0.079, 4.995], [3.995, 1.494, 6.989], [5.993, 2.905, 6.998], [5.993, 4.317, 5.005], [3.995, 0.079, 8.982], [3.995, 1.489, 10.977], [5.994, 2.902, 10.989], [5.994, 4.316, 8.993], [3.996, 0.085, 12.978], [3.998, 1.443, 14.993], [5.996, 2.823, 14.902], [5.993, 4.324, 12.981], [3.992, 5.66, 1.074], [3.996, 7.154, 2.999], [5.993, 8.57, 2.999], [5.99, 9.921, 0.973], [3.995, 5.73, 4.992], [3.995, 7.143, 6.989], [5.993, 8.555, 6.996], [5.993, 9.97, 5.002], [3.995, 5.727, 8.984], [3.995, 7.139, 10.98], [5.994, 8.551, 10.988], [5.993, 9.968, 8.993], [3.996, 5.741, 12.987], [3.998, 7.101, 15.008], [5.997, 8.49, 14.921], [5.993, 9.972, 12.984], [0.008, 0.057, 16.994], [0.018, 1.362, 18.97], [1.94, 2.739, 19.013], [1.991, 4.173, 16.997], [0.006, -0.023, 20.864], [0.014, 1.355, 22.892], [1.994, 2.797, 22.835], [1.988, 4.147, 20.909], [0.005, 5.638, 16.901], [0.012, 6.965, 18.96], [2.001, 8.384, 18.937], [1.988, 9.862, 16.978], [0.065, 5.511, 20.923], [0.008, 6.975, 22.887], [1.988, 8.409, 22.889], [1.991, 9.837, 20.901], [3.992, -0.001, 16.922], [3.989, 1.366, 18.959], [6.063, 2.686, 18.942], [6.005, 4.175, 16.974], [4.003, 11.227, 20.92], [3.985, 1.361, 22.893], [6.0, 2.748, 22.887], [6.002, 4.157, 20.897], [3.995, 5.624, 16.917], [3.988, 6.964, 18.966], [5.995, 8.365, 18.952], [6.007, 9.862, 16.996], [3.927, 5.499, 20.921], [3.988, 6.978, 22.887], [6.003, 8.399, 22.885], [6.012, 9.835, 20.903], [0.01, -0.012, 24.937], [0.013, 1.362, 26.853], [1.937, 2.742, 26.897], [1.991, 4.148, 24.879], [0.002, -0.026, 28.75], [0.01, 1.387, 30.769], [1.991, 2.877, 30.79], [1.982, 4.138, 28.794], [0.006, 5.57, 24.88], [0.007, 6.976, 26.873], [1.998, 8.395, 26.844], [1.985, 9.835, 24.876], [0.06, 5.499, 28.828], [0.005, 6.998, 30.785], [1.988, 8.47, 30.85], [1.984, 9.836, 28.808], [3.985, -0.065, 24.883], [3.986, 1.366, 26.866], [6.059, 2.692, 26.846], [6.003, 4.153, 24.88], [3.997, 11.218, 28.827], [3.983, 1.39, 30.794], [5.996, 2.82, 30.86], [5.999, 4.147, 28.805], [3.993, 5.559, 24.881], [3.986, 6.973, 26.869], [5.992, 8.384, 26.848], [6.005, 9.838, 24.876], [3.923, 5.48, 28.812], [3.982, 6.998, 30.766], [5.995, 8.456, 30.835], [6.009, 9.836, 28.804]]}, "run_times": ["r²SCAN+rVV10 relaxation of a strained layer in VASP, 2 runs (4 to 32 atoms): 31 to 1,736 s each on 16 vCPUs (AMD EPYC).", "r²SCAN and HSE06 levels of a strained layer in VASP, 2 runs (4 to 32 atoms): 118 to 1,554 s each on 16 vCPUs (AMD EPYC).", "r²SCAN levels of a strained layer, without and with spin–orbit coupling, in VASP, 2 runs (4 to 32 atoms): 30 to 823 s each on 16 vCPUs (AMD EPYC).", "r²SCAN relaxation of the superlattice in VASP (128 atoms): 3,302 s on 60 vCPUs (AMD EPYC)."]}